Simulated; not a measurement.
{"formula": "NaErS2", "space_group": "R-3m", "property": "point defect", "of": {"defect": "Mg on Na's site"}, "method": {"name": "HSE06 supercell at one k-point, with the atoms held where r²SCAN left them after a search in PBEsol, and corrected for its size", "program": "VASP 6.6.1, with our DFT code for the band gap and the permittivities, and pydefect 0.10.1 for the correction"}, "notes": ["Charges from +1 to −1 were calculated, in a supercell of 48 atoms whose images lie 10.5 Å apart. There, at one mean-value k-point, away from Γ, VASP relaxed nine defect structures with PBEsol, and then, with r²SCAN, the best at each charge that the defect held. A relaxation stops, often at its first step in the second functional, once it is predicted to gain under 4 meV more in the first or 8 meV in the second, and that gain is counted. One that runs out of steps may have up to 50 meV left. The size correction (after Kumagai and Oba) uses a static permittivity of 8.4 to 14.3 by axis.", "Only the nearest neighbours are listed, so longer bonds may be left out.", "The remaining notes are on the crystal's structure and ground state.", "Er is calculated as trivalent, with its 4f electrons held in the core, so their moment and levels are left out. Its PAW file is pslibrary's, regenerated with an added f projector that was set by agreement with VASP.", "The gap in r²SCAN is usually too narrow, but the 4f levels that are left out, above all Pr's and Tb's, can really lie inside a wide gap, and make the real one narrower still."], "caution": "Some of these results are doubtful; see the notes after them.", "values": {"host_band_gap_eV": 3.25, "stable_charges": [1, 0], "further_charges_may_be_stable": true, "transition_levels": [{"charges": "+1/0", "above_valence_band_eV": 3.2, "below_conduction_band_eV": 0.05, "kind": "shallow donor"}]}, "structure": {"cell": {"a": 3.931, "c": 19.821}, "sites": [["Na", "3a", 0, 0, 0], ["Er", "3b", 0, 0, 0.5], ["S", "6c", 0, 0, 0.2421]], "relaxed_in": "r²SCAN", "starting_structure": "a measured one from the Crystallography Open Database"}, "ground_state": {"method": "r²SCAN", "program": "our DFT code", "energy_above_hull_meV_per_atom": 0, "magnetic_order_without_4f_moments": "none"}, "notes_on_the_results": {"notes": ["VASP then ran HSE06 on two of the defect's structures and on the perfect cell, with the atoms held. Those are the states that were stable in r²SCAN or might become so, and the hybrid hasn't tested any other charge. The valence-band top is the perfect cell's highest level, moved by r²SCAN's step from its k-point to the true top, and the gap of 3.3 eV is HSE06's by our DFT code. The 4f electrons of Er are held in the core, so any band edge, level or trapping that they would bring is left out.", "As the Fermi level rises through the gap, the defect's charge goes from +1 to 0. (+1/0) is shallow: no deeper state of its electron was found, and a hydrogen-like model with a calculated band mass of 0.52 free-electron masses binds it by roughly 0.05 eV. No negative state was found to be stable in the gap.", "Counting from the valence-band top, the study from r²SCAN's energies, in the same gap, has (+1/0) shallow, about 0.05 eV from the conduction-band bottom by a hydrogen-like model.", "At a charge of +1, it has 6 S at 2.76 Å, where Na had 6 S at 2.90 Å.", "In HSE06 some of the charge is in a band at a charge of 0, so that state is left out.", "At a charge of −1 the extra electrons spread widely from each of the search's usual starting structures that settled in PBEsol, whose conduction band lies too low. So three distorted starting structures were relaxed again at a k-point where that band lies 0.30 eV higher. None gave a settled structure with those electrons localised in the gap. A DX centre isn't ruled out.", "These further numbers aren't settled. A state at a charge of 0 isn't counted, since some of the charge is in a band. If it is counted, then by HSE06's own states, at +1 and 0, (+1/0) lies 0.01 eV below the conduction-band bottom. The energy of so spread an electron depends on the cell. At its one k-point, the perfect crystal's lowest empty level lies 0.27 eV above the conduction-band bottom, and the electron gains up to 0.12 eV by exchange with itself.", "A shallow level's depth isn't the hybrid's own, since the model takes its mass and permittivity from the study in r²SCAN. HSE06 often makes so wide a gap too narrow, by a few tenths of an eV or, in the widest, by over 2 eV, so levels may lie further from one edge or both than is given, and one just inside the true gap may be missed.", "The remaining notes are on the crystal's structure and ground state.", "Learned potentials relaxed some other structures of this formula and put them higher, and DFT didn't calculate them, so one may still be lower."], "on_the_method": {"known_error": "Twenty donors' levels were 0.13 eV from measured ones on average, but the eight deeper than 0.1 eV were 0.3 off and the worst 1.2."}}, "run_times": {"this_property": ["Our DFT code, r²SCAN single point (4 atoms, 108 k-points): 6 s on 4 vCPUs (Intel Xeon).", "Our DFT code, HSE06 single point with band energies (4 atoms, 108 k-points, bands at 1 k-point): 15 s on 16 vCPUs (Intel Xeon).", "Our DFT code, r²SCAN single point with band energies (4 atoms, 256 k-points, bands at 4 k-points): 7 s on 4 vCPUs (Intel Xeon).", "Our DFT code, r²SCAN DFPT Γ-point phonons, permittivity and Born charges with their ground state (4 atoms, 108 k-points, 256-point k-mesh for the field's response in a reduced basis, 400-point k-mesh for the sum of the electric susceptibility): 86 s on 4 vCPUs (AMD EPYC).", "pydefect, finite-size charge corrections, 9 runs: 2 to 3 s each on 4 vCPUs (AMD EPYC), summing to 25 s.", "Its runs, timed or not, include those on the perfect crystal, and the semilocal search for the defect's structures."]}}